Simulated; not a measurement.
{"formula": "LiMgVF6", "space_group": "P4_2nm", "property": "effective masses", "method": {"name": "r²SCAN+U without spin–orbit coupling or phonons, as the bare bands' conductivity masses, averaged over each edge's carriers at 300 K", "program": "The DFT code and BoltzTraP2 26.3.1"}, "notes": ["A carrier's mass is the harmonic mean over directions.", "The distance to the next band is the least at one k-point, among the states within 0.1 eV of the edge.", "A density-of-states mass is that of one band with both spins which would hold as many carriers.", "The moments are held in their order, which a real crystal may have lost at 300 K. Another order, even of nearly the same energy, can halve or double a heavy mass.", "Values are capped at 50 mₑ. A heavier mass is only rough, and the interpolation's noise can make it far too light.", "These masses can depend strongly on the U, and with the same U two codes differed by a quarter in one of our tests. Real carriers in such a crystal may hop as small polarons, which are left out.", "Coordinates of k are in the reciprocal axes of the conventional cell.", "The remaining notes are on the crystal's structure and ground state.", "In our tests on five chlorides and bromides, the gap in r²SCAN with a U was up to 1.5 eV too narrow. We have tested no fluoride, whose gap may be several eV too narrow.", "r²SCAN+U can choose the wrong magnetic order, or give one to a crystal that really has none."], "caution": "Some of these results are doubtful; see the notes after them.", "values": {"electron_mass_mₑ": "over 50", "electron_masses_by_direction_mₑ": {"in the ab plane": "over 50", "along c": "over 50"}, "electron_density_of_states_mass_mₑ": 30, "effective_density_of_conduction_states_at_300_K_per_cm3": 4.1e+21, "conduction_bottom_at": "near k = (0.36, 0, 0)", "distance_to_the_next_conduction_band_of_its_spin_eV": 0.0, "distance_to_the_conduction_bottom_of_the_other_spin_eV": 1.26, "hole_mass_mₑ": 18, "hole_masses_by_direction_mₑ": {"in the ab plane": 12, "along c": "over 50"}, "hole_density_of_states_mass_mₑ": 12, "effective_density_of_valence_states_at_300_K_per_cm3": 1.1e+21, "valence_top_at": "Z", "distance_to_the_next_valence_band_of_its_spin_eV": 0.0, "distance_to_the_valence_top_of_the_other_spin_eV": "over 3"}, "structure": {"cell": {"a": 4.618, "c": 9.098}, "sites": [["Li", "2a", 0, 0, 0], ["Mg", "2a", 0, 0, 0.3339], ["V", "2a", 0, 0, 0.6683], ["F", "4c", 0.1938, 0.1938, 0.504], ["F", "4c", 0.1984, 0.1984, 0.829], ["F", "4c", 0.2043, 0.2043, 0.1709]], "relaxed_in": "r²SCAN+U (U = 1 eV on V)", "starting_structure": "a calculated one from the Alexandria database"}, "ground_state": {"method": "r²SCAN+U", "program": "dft", "energy_above_hull_meV_per_atom": 0, "magnetic_order": "ferromagnetic", "kind_of_order_is_decided_in_this_method": false}, "notes_on_the_results": {"notes": ["Electrons, whose edge lies at a point near k = (0.36, 0, 0): 81 mₑ in the ab plane and 70 along c, with a harmonic mean of 77. Their density-of-states mass, that of one band with both spins which would hold as many carriers as all their valleys do, is 30.1 mₑ. At the edge's own wavevector, the next band of its spin lies 0.05 eV higher. Among the states within 0.1 eV of the edge, that vertical distance falls to zero. The other spin's edge lies about 1.26 eV higher.", "Holes, whose edge lies at Z: 12.0 mₑ in the ab plane and 6100 along c, with a harmonic mean of 18.0. Their density-of-states mass, that of one band with both spins which would hold as many carriers as all their valleys do, is 12.4 mₑ. Two bands of one spin meet at the edge, to within 5 meV. The other spin's edge lies about 3.13 eV lower.", "The gap of these bands, 1.84 eV, is well under HSE06's, 3.68, but HSE06 can overstate the gaps of such compounds, so either may be the nearer.", "The remaining notes are on the crystal's structure and ground state.", "The magnetic order is undecided, since the lowest states are too close to rank with confidence."], "on_the_method": {"known_error": "We have no test on magnets or on bands as narrow as its electrons' and holes', whose masses depend strongly on the functional and the U, and whose real carriers often hop as small polarons."}}, "run_times": {"this_property": ["r²SCAN+U single point with band energies, 4 runs (18 atoms, 192 k-points, spin-polarised): from 14 s (bands at 40 k-points) to 66 s (bands at 320 k-points) on 16 vCPUs (AMD EPYC), summing to 2.6 min.", "r²SCAN+U single point with band energies (18 atoms, 192 k-points, bands at 2 k-points, spin-polarised): 27 s on 4 vCPUs (AMD EPYC).", "BoltzTraP2, band interpolation and Boltzmann transport (18 atoms, 6 bands, 64 irreducible k-points): 6 s on 4 vCPUs (Intel Xeon).", "Together these used 44 vCPU-minutes."]}}